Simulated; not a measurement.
{"material": "amorphous SiO₂/largely crystalline HfO₂ with an oxide layer of 50% Dy and 50% Pr", "family": "dipole layers between amorphous silica and largely crystalline hafnia", "design": {"dopant": "Pr", "codopant": "Dy", "share": 50}, "added_cations_1e14_per_cm2": {"Dy": 3.63, "Pr": 3.63}, "method": "Learned potentials made this structure. NEP89 quenched the two films, and PET-MAD relaxed them, and then, with every mass set to 25 u, melted the middle of the stack at 5000 K, held it at 3200 K for 4.5 ps, cooled it to 1400 K in 9 ps and then to 100 K, and relaxed it. r²SCAN in our DFT code at 500 eV (PAW, Γ point, dipole correction) then relaxed it for up to 12 steps, towards 0.12 eV/Å. Atoms tagged 0 stayed where the potentials put them, and those tagged 2 moved as one body. The undoped stacks' and crystalline oxides' values were calculated beforehand in our DFT code, with the same PAW files. A threshold shift is the vacuum step of a blank, which is the same stack with a layer of HfO₂, less this stack's. The learned potential is poor for open 4f shells, so it melted Y in place of Dy, and only the DFT relaxation tells the two apart. There Dy is trivalent, with its 4f electrons held in the core, so their levels are left out of the gap. The learned potential is poor for open 4f shells, so it melted La in place of Pr, and only the DFT relaxation tells the two apart. There Pr is trivalent, with its 4f electrons held in the core, so their levels are left out of the gap.", "check_against_measurements": "This method missed its check: for six elements, differences between mean shifts were 0.32 V off, where 0.25 was allowed and predicting no change gives 0.44. That supports a large change's direction, and not its size. The other quantities are unchecked. Measured with Dy alone, in other stacks: about −0.25 V from a 1 nm cap, of which an unknown share reached the interface (Van Elshocht et al., Journal of Vacuum Science and Technology B 27, 209, 2009). No measured shift was compared for Pr.", "limits": "There is no silicon channel, gate metal or fixed charge, and the layer was put at the interface by hand. The potentials have no explicit long-range electrostatics. PET-MAD's energies favour large dipoles more than r²SCAN's do, so it probably exaggerates differences between layers. The slab's free faces can set its gap. The melt's height is fixed by an assumed volume for each oxide, which the added thickness mostly repeats.", "note": "This is one small glass. Its step scatters from glass to glass by 0.6 to 1.2 V, depending on the layer, so only the mean of many is a prediction. A state's shares are as our DFT code divides it among the atoms, and another division would give other shares.", "caution": "Some of these results are doubtful; see the notes after them.", "zero_of_the_shifts": "The blank only adds HfO₂ to HfO₂, which should shift nothing, yet its vacuum step lies 0.26 ± 0.05 V from that of the stack with no layer, for an unknown cause. So the zero of these shifts is unsure by about that much, and those from the blank were mostly more negative than the measured ones.", "threshold_shift_of_all_cells_V": {"mean": -0.549, "standard_error": 0.068, "cells": 128, "mean_from_the_stack_with_no_layer": -0.284}, "r2SCAN": {"vacuum_step_hafnia_less_silica_eV": -0.923, "slab_gap_eV": 4.373, "highest_filled_state_shares": {"O": 0.95, "Si": 0.0, "Hf": 0.04, "Dy": 0.0, "Pr": 0.0}, "lowest_empty_state_shares": {"O": 0.43, "Si": 0.01, "Hf": 0.54, "Dy": 0.02, "Pr": 0.01}, "threshold_shift_V": 0.469, "largest_force_left_eV_per_angstrom": 0.056, "dopants": {"Dy": {"effective_coordination_number": 4.82, "oxygen_bond_angstrom": 2.227, "share_of_its_oxygens_on_Si": 0.63, "share_of_its_oxygens_on_Hf": 0.53}, "Pr": {"effective_coordination_number": 5.44, "oxygen_bond_angstrom": 2.424, "share_of_its_oxygens_on_Si": 0.55, "share_of_its_oxygens_on_Hf": 0.64}}, "Si_O_Si_bridges": 37, "oxygens_on_one_Si": 22, "O_O_bonds": 0}, "structure_from_the_learned_potentials": {"cell_angstrom": [10.5, 10.5, 30.0], "elements": "O O Si Si Si O O O Si O O Si O O Si O Si O Si Si O O O O O Si O Si O O O O Si O Si Si O O Si O O O O Si O O O O O O Si O O Si O O O O O O Si O Si O Si Si O O O Si Si O O O O O O O Hf O O Hf O Hf O Hf Hf O Hf O Hf Hf O O Hf O O O Hf O O O O O O Hf O O Hf O O Hf O O Hf O Hf O Hf O Hf Hf Hf O Hf O Hf O O O Hf O O O O O O O O O Hf O O Hf O O O Dy Pr Pr O Dy Dy O O O O O O Pr Pr O O Dy", "tags": "11100011100110011011101000011110000000100010011110101111001111101011100022111121112122111221121122212221122111211111211112212211121212112211111211111111111111111111", "positions_angstrom": [[6.019, 0.896, 11.305], [9.277, 9.72, 11.447], [1.06, 6.29, 11.308], [5.177, 0.056, 7.116], [10.236, 8.836, 7.502], [8.065, 0.122, 8.816], [0.926, 9.572, 13.074], [1.867, 10.33, 10.711], [4.484, 10.136, 15.056], [1.141, 4.42, 7.896], [4.697, 5.555, 5.936], [0.332, 3.178, 11.421], [6.888, 6.736, 14.629], [2.021, 5.082, 5.531], [1.091, 3.98, 6.33], [2.492, 6.774, 11.867], [7.276, 0.148, 19.102], [6.965, 6.523, 7.079], [8.781, 9.582, 9.877], [4.968, 5.152, 9.718], [1.052, 6.266, 9.678], [5.476, 10.496, 8.679], [8.121, 6.476, 9.532], [4.266, 1.364, 6.717], [8.49, 2.088, 7.087], [3.159, 6.142, 6.062], [2.283, 10.496, 5.746], [4.967, 0.211, 10.185], [0.091, 2.372, 12.795], [1.525, 2.495, 10.512], [5.523, 6.672, 9.996], [9.384, 10.019, 6.706], [2.674, 8.983, 6.26], [4.204, 9.258, 6.837], [2.622, 1.268, 6.73], [8.585, 3.684, 6.743], [8.774, 4.814, 7.923], [2.877, 6.382, 7.649], [2.268, 1.146, 9.923], [6.706, 0.15, 6.51], [2.934, 7.616, 5.378], [1.292, 8.655, 7.091], [0.968, 4.711, 11.817], [8.154, 0.487, 7.238], [1.854, 2.555, 6.151], [7.378, 8.752, 10.05], [3.314, 4.97, 9.7], [4.884, 8.68, 15.527], [5.424, 4.206, 10.935], [9.471, 7.399, 7.31], [5.586, 1.047, 12.909], [7.084, 4.106, 6.152], [7.338, 7.002, 11.959], [9.639, 9.046, 15.396], [3.86, 1.416, 10.185], [7.302, 4.62, 13.127], [10.009, 3.853, 5.897], [5.543, 4.683, 8.299], [10.448, 7.363, 11.793], [9.465, 3.368, 10.627], [6.998, 7.241, 10.409], [5.058, 6.3, 13.011], [10.106, 8.784, 12.539], [2.164, 1.002, 8.289], [6.709, 6.105, 13.146], [2.068, 5.464, 8.712], [4.748, 10.181, 13.394], [4.521, 9.316, 10.777], [7.013, 1.424, 13.565], [8.352, 6.4, 7.942], [6.032, 5.204, 6.826], [10.206, 9.215, 9.083], [9.336, 3.306, 22.978], [1.831, 10.167, 22.359], [9.927, 1.749, 21.07], [0.534, 10.139, 18.709], [6.904, 4.995, 18.48], [4.941, 6.681, 19.281], [3.273, 8.567, 22.808], [10.438, 5.7, 16.189], [7.508, 4.431, 20.883], [1.856, 10.254, 17.171], [9.915, 8.651, 24.622], [5.716, 3.573, 21.634], [1.861, 1.572, 24.284], [3.042, 1.53, 22.621], [1.526, 6.94, 16.572], [5.07, 5.558, 21.805], [4.037, 2.692, 15.307], [4.09, 3.349, 22.774], [8.648, 1.388, 22.773], [0.448, 0.013, 20.726], [0.449, 7.047, 18.562], [6.772, 4.723, 23.518], [5.818, 10.492, 21.849], [4.852, 3.744, 19.756], [9.727, 7.001, 22.737], [7.174, 7.714, 24.549], [5.898, 6.587, 23.597], [2.696, 8.382, 17.53], [9.842, 10.142, 22.482], [1.466, 3.523, 22.484], [1.942, 8.618, 24.438], [6.795, 1.941, 22.243], [3.424, 0.33, 18.374], [0.588, 6.893, 24.198], [1.685, 6.782, 22.499], [2.188, 2.91, 14.781], [6.676, 6.247, 20.177], [10.458, 8.476, 20.609], [1.854, 4.998, 24.507], [3.622, 2.117, 19.261], [7.98, 7.321, 19.111], [7.352, 10.43, 17.535], [9.516, 8.516, 18.733], [2.934, 0.111, 15.28], [8.681, 5.21, 22.739], [5.449, 6.016, 16.714], [0.764, 3.459, 20.504], [7.074, 1.725, 19.451], [0.967, 6.687, 20.547], [2.985, 5.143, 22.798], [0.473, 3.355, 24.178], [2.044, 1.575, 20.765], [8.344, 8.51, 23.144], [9.857, 1.39, 24.466], [4.669, 6.688, 15.037], [10.174, 5.197, 21.047], [6.01, 9.859, 19.882], [7.341, 10.304, 23.142], [4.453, 5.032, 18.1], [9.878, 5.181, 24.519], [8.877, 8.292, 16.633], [5.358, 8.358, 22.36], [7.441, 6.922, 22.025], [2.871, 8.307, 20.816], [3.903, 6.734, 23.859], [4.269, 10.491, 23.046], [9.341, 8.354, 13.936], [9.352, 0.123, 15.143], [7.992, 3.369, 18.842], [4.592, 1.5, 21.025], [9.932, 3.599, 18.922], [0.649, 10.24, 24.072], [4.439, 4.508, 14.769], [1.971, 3.145, 18.883], [2.278, 5.09, 20.709], [7.57, 1.232, 15.802], [7.99, 6.037, 16.52], [0.827, 3.63, 16.895], [8.114, 3.08, 16.859], [4.105, 8.695, 19.121], [0.912, 1.039, 14.263], [2.626, 5.457, 17.439], [2.694, 6.833, 14.956], [4.532, 2.259, 13.211], [0.859, 1.338, 16.474], [4.179, 3.034, 17.334], [5.315, 0.931, 15.622], [7.52, 3.047, 11.592], [3.556, 4.482, 12.527], [8.609, 10.077, 19.854], [0.693, 8.897, 15.946], [2.885, 8.956, 11.997]]}, "structure_after_r2SCAN": {"cell_angstrom": [10.5, 10.5, 30.0], "elements": "O O Si Si Si O O O Si O O Si O O Si O Si O Si Si O O O O O Si O Si O O O O Si O Si Si O O Si O O O O Si O O O O O O Si O O Si O O O O O O Si O Si O Si Si O O O Si Si O O O O O O O Hf O O Hf O Hf O Hf Hf O Hf O Hf Hf O O Hf O O O Hf O O O O O O Hf O O Hf O O Hf O O Hf O Hf O Hf O Hf Hf Hf O Hf O Hf O O O Hf O O O O O O O O O Hf O O Hf O O O Dy Pr Pr O Dy Dy O O O O O O Pr Pr O O Dy", "tags": "11100011100110011011101000011110000000100010011110101111001111101011100022111121112122111221121122212221122111211111211112212211121212112211111211111111111111111111", "positions_angstrom": [[5.922, 0.945, 11.33], [9.207, 9.746, 11.414], [0.967, 6.294, 11.258], [5.177, 0.056, 7.116], [10.236, 8.836, 7.502], [8.065, 0.122, 8.816], [0.805, 9.543, 13.036], [1.819, 10.353, 10.715], [4.211, 10.183, 15.067], [1.141, 4.42, 7.896], [4.697, 5.555, 5.936], [0.176, 3.198, 11.34], [6.607, 6.867, 14.619], [2.021, 5.082, 5.531], [1.091, 3.98, 6.33], [2.386, 6.777, 11.839], [6.922, 0.176, 19.072], [6.965, 6.523, 7.079], [8.758, 9.568, 9.851], [4.967, 5.151, 9.712], [1.028, 6.282, 9.631], [5.476, 10.496, 8.679], [8.095, 6.475, 9.532], [4.266, 1.364, 6.717], [8.49, 2.088, 7.087], [3.159, 6.142, 6.062], [2.283, 10.496, 5.746], [4.913, 0.241, 10.172], [-0.175, 2.402, 12.701], [1.416, 2.493, 10.497], [5.478, 6.687, 9.949], [9.384, 10.019, 6.706], [2.674, 8.983, 6.26], [4.204, 9.258, 6.837], [2.622, 1.268, 6.73], [8.585, 3.684, 6.743], [8.774, 4.814, 7.923], [2.877, 6.382, 7.649], [2.213, 1.165, 9.918], [6.706, 0.15, 6.51], [2.934, 7.616, 5.378], [1.292, 8.655, 7.091], [0.872, 4.706, 11.746], [8.154, 0.487, 7.238], [1.854, 2.555, 6.151], [7.349, 8.745, 10.011], [3.304, 4.96, 9.705], [4.559, 8.716, 15.546], [5.414, 4.216, 10.942], [9.471, 7.399, 7.31], [5.391, 1.09, 12.905], [7.084, 4.106, 6.152], [7.203, 7.02, 11.951], [9.334, 9.044, 15.253], [3.805, 1.452, 10.161], [7.168, 4.709, 13.241], [10.009, 3.853, 5.897], [5.543, 4.683, 8.299], [10.331, 7.351, 11.705], [9.316, 3.412, 10.546], [6.951, 7.242, 10.385], [4.877, 6.321, 12.953], [10.002, 8.76, 12.475], [2.164, 1.002, 8.289], [6.528, 6.176, 13.154], [2.068, 5.464, 8.712], [4.563, 10.224, 13.41], [4.453, 9.358, 10.781], [6.781, 1.509, 13.619], [8.352, 6.4, 7.942], [6.032, 5.204, 6.826], [10.206, 9.215, 9.083], [8.872, 3.386, 22.86], [1.366, 10.246, 22.241], [9.456, 1.866, 20.934], [0.061, 10.251, 18.586], [6.594, 5.056, 18.38], [4.542, 6.732, 19.156], [2.809, 8.647, 22.69], [10.099, 5.717, 16.051], [7.077, 4.492, 20.789], [1.454, 10.306, 17.102], [9.451, 8.73, 24.504], [5.272, 3.675, 21.552], [1.397, 1.652, 24.166], [2.578, 1.61, 22.503], [1.148, 6.993, 16.469], [4.609, 5.648, 21.696], [3.726, 2.721, 15.234], [3.626, 3.428, 22.656], [8.184, 1.467, 22.655], [-0.039, 0.104, 20.613], [-0.053, 7.154, 18.422], [6.308, 4.802, 23.4], [5.356, 10.566, 21.745], [4.447, 3.821, 19.662], [9.263, 7.08, 22.619], [6.71, 7.793, 24.431], [5.434, 6.666, 23.479], [2.256, 8.426, 17.508], [9.377, 10.221, 22.364], [1.002, 3.602, 22.366], [1.478, 8.698, 24.32], [6.333, 2.009, 22.095], [3.028, 0.38, 18.277], [0.123, 6.973, 24.08], [1.22, 6.862, 22.381], [1.879, 2.904, 14.727], [6.283, 6.314, 20.037], [10.019, 8.569, 20.479], [1.39, 5.077, 24.389], [3.235, 2.162, 19.152], [7.529, 7.447, 18.988], [7.321, 10.285, 17.57], [9.035, 8.669, 18.58], [2.665, 0.191, 15.238], [8.217, 5.29, 22.621], [5.068, 5.988, 16.632], [0.369, 3.551, 20.366], [6.644, 1.766, 19.196], [0.458, 6.774, 20.42], [2.52, 5.223, 22.68], [0.009, 3.435, 24.06], [1.592, 1.661, 20.649], [7.88, 8.59, 23.026], [9.393, 1.47, 24.348], [4.369, 6.719, 14.969], [9.704, 5.272, 20.927], [5.601, 9.932, 19.761], [6.876, 10.383, 23.024], [4.014, 5.081, 18.015], [9.413, 5.26, 24.401], [8.577, 8.266, 16.463], [4.894, 8.438, 22.242], [6.979, 7.007, 21.9], [2.434, 8.388, 20.707], [3.439, 6.813, 23.741], [3.805, 10.571, 22.928], [9.155, 8.314, 13.805], [9.011, 0.109, 14.991], [7.644, 3.431, 18.767], [4.137, 1.554, 20.917], [9.578, 3.716, 18.769], [0.185, 10.32, 23.954], [4.1, 4.54, 14.664], [1.611, 3.209, 18.764], [1.806, 5.185, 20.566], [7.316, 1.226, 15.83], [7.714, 6.039, 16.453], [0.501, 3.671, 16.773], [7.791, 3.131, 16.783], [3.697, 8.743, 19.05], [0.636, 1.041, 14.174], [2.196, 5.486, 17.338], [2.404, 6.935, 14.912], [4.294, 2.272, 13.161], [0.463, 1.365, 16.348], [3.817, 3.084, 17.241], [5.06, 0.958, 15.659], [7.453, 3.071, 11.748], [3.439, 4.492, 12.393], [8.182, 10.158, 19.963], [0.384, 8.967, 15.819], [2.806, 8.958, 12.004]]}, "notes_on_the_results": {"known_limit": "Where our DFT code holds a lanthanide's 4f shell in the core, it uses pslibrary's PAW files with an added f projector. That projector was set by agreement with VASP, so a repeat in VASP isn't wholly independent. "}, "run_times": ["melt and quench of 2 cells with the learned potential PET-MAD, 64 runs (164 atoms): 3,172 to 6,674 s each on 4 vCPUs (AMD EPYC, Intel Xeon).", "r²SCAN relaxation in our DFT code, 128 runs (164 atoms): 151 to 1,107 s each on 16 vCPUs (AMD EPYC, Intel Xeon).", "HSE06 single point in our DFT code, 4 runs (164 atoms): 592 to 872 s each on 16 vCPUs (AMD EPYC, Intel Xeon)."]}